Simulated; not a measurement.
{"formula": "Fe4Ni", "space_group": "Fmmm", "property": "phonon-limited electrical resistivity", "method": {"name": "An attempt at harmonic phonons and their coupling to each spin's electrons by linear response in PBEsol, without spin–orbit coupling, and then at the Boltzmann equation with the spins held as they came out, whose result our own script scales to the converged plasma energies", "program": "dft"}, "notes": ["Its metals are perfectly ordered here, and a real alloy of them may not be. The resistivity is the ordered model's. Scattering by disorder is left out, and can far outweigh the phonons', so the disordered alloy's may be many times higher.", "Magnons and disorder of the spins are left out. They add to the resistivity and mix the two spins' currents, the more so the nearer the ordering temperature is, which isn't calculated here.", "These numbers are for spins that are held in order, which can itself make directions differ. If the real crystal orders only below 300 K, or not at all, then at 300 K its current isn't polarised, and any disordered moments may scatter more than the phonons do.", "It's in PBEsol since we don't run r²SCAN's linear response on magnets.", "The remaining notes are on the crystal's structure and ground state.", "r²SCAN puts the magnetic metals Cr, Fe and Co too low in energy beside many of their compounds, so one that has been made can seem unstable, most of all where that element is among its competing phases.", "r²SCAN can give a metal moments that are too large, or that the real one lacks, and can choose the wrong order."], "caution": "Some of these results are doubtful; see the notes after them.", "values": {"resistivity_300K_microohm_cm": null}, "structure": {"cell": {"a": 2.955, "b": 3.959, "c": 19.691}, "sites": [["Fe", "8i", 0, 0, 0.1991], ["Fe", "8i", 0, 0, 0.4024], ["Ni", "4a", 0, 0, 0]], "relaxed_in": "r²SCAN", "starting_structure": "a calculated one from the Alexandria database"}, "ground_state": {"method": "r²SCAN", "program": "dft", "energy_above_hull_meV_per_atom": 36, "magnetic_order": "ferromagnetic"}, "notes_on_the_results": {"notes": ["No value is given. Its phonons are real at the calculated wavevectors but come out imaginary between them, which can be a sign of a nearly unstable crystal, or only of interpolating a magnet's phonons. One such is 1.1i meV, at q = (0.3, 0.26, 1) in the reciprocal axes of the cell that is given, which may be a real instability or the interpolation's fault. There were 4 runs, in which the phonons' mesh, the k-points and the Fermi surface's mesh stood for supercells of the following widths. At 11, 34 and 91 Å, some phonons came out imaginary between the calculated wavevectors. At 14, 28 and 110 Å, the same happened. At 16, 32 and 96 Å, every phonon was real. At 18, 37 and 111 Å, some phonons came out imaginary between the calculated wavevectors. No larger mesh was tried, by our limits on a calculation's memory and time. The last run that gave numbers is the one at 16, 32 and 96 Å.", "The run's numbers follow all the same. They may be far off.", "The DFT code relaxed the crystal again in PBEsol, starting from the ground state's magnetic order, where its volume is 6.0% smaller and its cell's proportions change by 3%. The moments within its atoms' spheres are 21% below the ground state's, and its net moment is 9.43 μB per formula unit, against the ground state's 11.43. Linear response gave its harmonic phonons and their coupling to each spin's electrons, on a mesh that stands for a supercell 16 Å wide.", "With the spins held as they came out, the Boltzmann equation gives a perfect crystal 13.7 μΩ cm from phonons at 300 K, as the inverse of its mean conductivity. It is 12.8 along a, 12.4 along b and 16.3 along c. The mean free path, weighted by the current, is 7.29 nm.", "Carriers, in PBEsol: those of the majority spin have a plasma energy of 5.08 eV and 0.73 states per eV per atom, with λ = 0.47 and λ_tr = 0.45. Those of the minority have a plasma energy of 2.87 eV and 0.39 states per eV per atom, with λ = 0.85 and λ_tr = 0.75. λ_tr counts each collision by how much it turns the current.", "By Ziman's formula, each spin's conductivity goes as its plasma energy squared over λ_tr. If only phonons scatter, and no collision flips a spin, the current's spin polarisation is then +68% in the mean over directions, and runs from +59% to +83% with the direction.", "By Drude's formula, the resistivity is scaled from the plasma energies on the Fermi surface's mesh to the converged ones. On half as many points along each axis of that mesh, it differs by up to 2%. For any spin that carries much of the current, the full mesh's density of states is within 3% of the converged one. These numbers are from the run at 16, 32 and 96 Å. The phonons were calculated directly at none of the wavevectors that would double the primitive cell, so an instability there could be missed."], "on_the_method": {"known_error": "It leaves out magnons and disorder of the spins, and in our tests it gave 0.24 to 0.79 times the measured resistivities of seven magnets that are ordered at 300 K, and Fe's current a polarisation of 21%, against 77% measured in a film (arXiv:2412.20531). Those runs had passed the checks that this one failed."}}, "run_times": {"this_property": ["PBEsol single point, 2 runs (5 atoms, spin-polarised): 13 s (160 k-points) and 47 s (1,600 k-points) on 4 vCPUs (Intel Xeon).", "PBEsol relaxation (5 atoms, 675 k-points, spin-polarised, 7 steps): 53 s on 4 vCPUs (Intel Xeon).", "PBEsol DFPT electron–phonon coupling with its ground state and Boltzmann resistivity, stopped early after an imaginary phonon, 3 runs (5 atoms, spin-polarised): from 32 min (280 k-points, 35-point q-mesh) to 2.4 h (792 k-points, 99-point q-mesh) on 60 vCPUs (Intel Xeon), summing to 3.5 h.", "PBEsol DFPT electron–phonon coupling with its ground state and Boltzmann resistivity (5 atoms, 504 k-points, 63-point q-mesh, 13,608-point fine k- and q-mesh, spin-polarised): 78 min on 60 vCPUs (Intel Xeon).", "Together these used 290 vCPU-hours."]}}